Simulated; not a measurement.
{"formula": "La3YbO4Se3", "space_group": "Amm2", "property": "refractive index and optical absorption", "method": {"name": "r²SCAN by independent particles, moved to HSE06's gap, without excitons, local fields, phonons or spin–orbit coupling", "program": "dft", "known_error": "We have no test on compounds of ytterbium, and in our tests on 54 other crystals with direct gaps over 1.2 eV, it missed the refractive index measured below the gap by 3% on average."}, "notes": ["Spin–orbit coupling, which is left out, splits a partly filled f shell, and may change the gap and this spectrum markedly.", "The onsets share the error of HSE06's gap. We have no test on such magnets, and in our tests on 44 magnetic insulators of 3d metals HSE06 missed the measured gap by 0.7 eV on average.", "The remaining notes are on the crystal's structure and ground state.", "r²SCAN binds trivalent Yb too weakly, by about 0.6 eV for each Yb atom beyond its usual error, and divalent YbCl₂ by 0.4, in our tests against measurement. It also puts Yb's filled 4f levels too high, which narrows the gap of a compound of divalent Yb or closes it.", "Beside the open 4f shell of trivalent Ce, Eu or Yb, the gap in r²SCAN usually opens at the 4f levels, and was 4 to 8 times too narrow in our tests on five oxides.", "r²SCAN can choose the wrong magnetic order, or give one to a crystal that really has none."], "caution": "Some of these results are doubtful; see the notes after them.", "structure": {"cell": {"a": 8.438, "b": 4.022, "c": 13.146}, "sites": [["La", "2a", 0, 0, 0], ["La", "4c", 0.242, 0, 0.3143], ["Yb", "2b", 0.5, 0, 0.9744], ["O", "2a", 0, 0, 0.4116], ["O", "2b", 0.5, 0, 0.3877], ["O", "4c", 0.2527, 0, 0.9101], ["Se", "2a", 0, 0, 0.6888], ["Se", "4c", 0.355, 0, 0.6306]], "relaxed_in": "r²SCAN", "starting_structure": "a calculated one from the Open Quantum Materials Database"}, "values": {"refractive_index_at_long_wavelengths": 2.63, "electronic_permittivity": 6.91, "refractive_index_at_589_nm": 1.81, "refractive_index_at_589_nm_by_polarisation": {"along a": 2.15, "along b": 2.0, "along c": 1.8}, "birefringence_at_long_wavelengths": 0.702, "birefringence_at_589_nm": 0.347, "abbe_number": null, "onset_of_direct_absorption_at_1_per_μm_eV": 1.78, "onset_above_band_gap_eV": 0.02, "onset_of_direct_absorption_at_10_per_μm_eV": 1.83, "direct_absorption_at_589_nm_per_μm": 29, "efficiency_of_an_ideal_solar_cell_0.5_μm_thick_by_direct_absorption_percent": 26.7}, "ground_state": {"method": "r²SCAN", "program": "dft", "energy_above_hull_meV_per_atom": 17, "magnetic_order": "antiferromagnetic"}, "notes_on_the_results": {"notes": ["The shift to HSE06's gap, of 1.61 eV, is probably set by d or f levels. It would then be false for the other transitions, and this spectrum far from the real one.", "Every transition is moved up by 1.61 eV, which makes the least direct gap 1.78 eV, as in HSE06. That is also its band gap, to within 0.02 eV.", "The transition across r²SCAN's least direct gap is forbidden or nearly so: its Kane energy 2|p|²/m is under 0.01 eV. The first transition at that point whose mean Kane energy is 1 eV or more lies 2.14 eV higher. But absorption is strong just above that gap, so the transition across the least direct gap doesn't describe the edge.", "The polarisations' onsets lie close together: their spread, from where one reaches 1 per μm to where all do, is 0.08 eV.", "Up to 9 eV, the mean ε₂, smoothed by 0.1 eV, has peaks of 9.4 at 2.0 eV and 12 at 4.0 eV.", "Light of 589 nm lies above the direct gap, so the index there is the real part of a complex one, which we haven't tested and which can change fast with the wavelength. The mean index doesn't rise from 656 nm to 486, where it is 4.15 and 2.23, so it has no Abbe number.", "Sunlight (AM1.5G) offers 20.7 mA/cm² above the band gap of 1.76 eV, of which a film 500 nm thick on a mirror, with no reflection at its front, absorbs 19.8. With only the radiative loss of a perfect absorber with that gap, a film's efficiency would be 26.7%. That is as uncertain as the absorption near the edge.", "The shift exceeds the gap that it corrects, so the strength of the absorption near the edge is uncertain. Where that absorption is strong, the index is uncertain too, even at long wavelengths. In a magnet one shift for all transitions is crude, and those within an ion's own shell, which colour many such crystals, are missing. Local fields, which are strong in a molecule or a molecular ion, would lower the index most along its bonds, and can halve the birefringence. r²SCAN misplaces the f levels of La and Yb, so the transitions from or to them are unreliable."]}, "run_times": {"this_property": ["HSE06 single point with band energies (22 atoms, 20 k-points, bands at 7 k-points, spin-polarised): 20 min on 16 vCPUs (Intel Xeon).", "r²SCAN single point with independent-particle optics, stopped by an error, 2 runs (22 atoms, 192 k-points, 168 empty bands, spin-polarised): 22 to 26 min each on 16 vCPUs (Intel Xeon).", "r²SCAN single point with independent-particle optics, 2 runs (22 atoms, 192 k-points, spin-polarised): 20 min (1 k-point for the optics, 109 empty bands) and 1.7 h (168 empty bands, k·p interpolation between the k-points) on 32 vCPUs (Intel Xeon).", "r²SCAN single point with independent-particle optics, with its SCF unconverged (22 atoms, 192 k-points, 1 k-point for the optics, 109 empty bands, spin-polarised): 22 min on 16 vCPUs (Intel Xeon).", "Together these used 89 vCPU-hours."]}}